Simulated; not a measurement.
{"formula": "MgPd14Sn", "space_group": "P4/mmm", "property": "optical response and colour of a metal", "method": {"name": "r²SCAN", "program": "dft", "known_error": "In our tests on 21 metals, its reflectance near 633 nm missed the measured one by 4 percentage points in the median, but by 19 to 28 in copper, TiN and AuAl₂, and in an earlier test by 38 in VN."}, "notes": ["The spectrum is that of independent particles, without local fields or spin–orbit coupling. The free electrons' damping isn't calculated, but taken as 0.1 eV. The transitions between bands are smeared by 0.1 eV, and their lifetimes, which would smooth peaks and dips, are left out.", "A reflectance is a flat surface's at normal incidence, and the colour is that of its mirror reflection in daylight. They and ε are means over polarisations. The film is free-standing and has that mean ε, and the sunlight is AM1.5G. The sphere is far smaller than the wavelength, and a value for a range is a mean over photon energy.", "The lowest plasmon is taken as the first energy at which ε₁ rises through zero with an ε₂ under 2, or under 5 if that zero is sharp."], "structure": {"cell": {"a": 5.576, "c": 7.838}, "sites": [["Mg", "1a", 0, 0, 0], ["Pd", "1b", 0, 0, 0.5], ["Pd", "1d", 0.5, 0.5, 0.5], ["Pd", "2e", 0, 0.5, 0.5], ["Pd", "2f", 0, 0.5, 0], ["Pd", "8r", 0.2493, 0.2493, 0.2498], ["Sn", "1c", 0.5, 0.5, 0]], "relaxed_in": "r²SCAN", "starting_structure": "a calculated one from the Alexandria database"}, "values": {"unscreened_plasma_energy_of_free_electrons_eV": 4.4, "least_unscreened_plasma_energy_over_polarisations_eV": 3.91, "polarisation_of_plasmon_and_onset": "across c", "lowest_plasmon_eV": null, "interband_onset_eV": null, "reflectance_percent": {"450 nm": 61, "550 nm": 64, "633 nm": 68, "650 nm": 69}, "permittivity_at_633_nm": {"ε1": -13, "ε2": 19}, "interband_ε2": {"0.5 eV": 94, "0.75 eV": 65, "1 eV": 45, "1.25 eV": 34, "1.5 eV": 27, "2 eV": 18, "3 eV": 9.7, "5 eV": 5.1}, "plasmonic_quality_−ε1/ε2_at_633_nm": 0.67, "colour_CIELAB": {"L*": 84, "a*": 1, "b*": 4, "C*": 4}, "sunlight_absorbed_by_an_opaque_piece_percent": 30, "daylight_through_a_10_nm_film_percent": 25, "width_of_hyperbolic_range_eV": 0.0, "absorption_of_a_small_sphere_in_water_um2_per_um3": {"400 to 700 nm": 18, "700 to 1350 nm": 3.7}, "mean_interband_ε2_from_800_to_2500_nm": 49}, "ground_state": {"method": "r²SCAN", "program": "dft", "energy_above_hull_meV_per_atom": 12, "magnetic_order": "none"}, "notes_on_the_results": {"notes": ["The free electrons' plasma energy is 4.40 eV (4.6 across c and 3.9 along c). The plasmon is given for light polarised across c, where the crystal conducts best. That polarisation's ε₁ first rises through zero at 7.18 eV, but with an ε₂ of 2.6 that is too damped to count as a plasmon. With such a loss a zero counts only if its width is under a fifth of its energy, and this one's width is 4.68 eV. That polarisation has no plasmon up to 24 eV.", "For light polarised across c, the ε₂ of the transitions between bands is already over 1 at 0.3 eV, the lowest energy that is looked at, so no onset is given.", "The absorption of a small sphere of it in water has no strong, clear peak between 0.5 and 5 eV, but rises to 92 μm² per μm³ by 5 eV. The sphere's plasmon needs ε₁ near −3.5 and a small ε₂."]}, "run_times": {"this_property": ["r²SCAN single point with independent-particle optics (16 atoms, 256 k-points, 285 bands, k·p interpolation between the k-points): 5.2 min on 4 vCPUs (AMD EPYC)."]}}